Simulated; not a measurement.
{"formula": "La6CoRh2Pd", "space_group": "R3", "property": "plasma frequency and Fermi velocity", "method": {"name": "r²SCAN", "program": "The DFT code and BoltzTraP2 26.3.1", "known_error": "In our tests on 28 metals, its plasma frequencies missed the measured ones by 13% in the median and were mostly too high, most of all in the magnets Fe and FeSn, at 1.7 and 2.6 times the measured."}, "notes": ["BoltzTraP2 interpolated the bands from 980 irreducible k-points. The sums over the Fermi surface are at 300 K, without spin–orbit coupling. The plasma frequency is Drude's, unscreened. All electrons are taken to have one mean free path λ, which isn't calculated. Correlations that make electrons heavier are left out.", "The remaining notes are on the crystal's structure and ground state.", "r²SCAN puts the magnetic metals Cr, Fe and Co too low in energy beside many of their compounds, so one that has been made can seem unstable, most of all where that element is among its competing phases."], "structure": {"cell": {"a": 7.153, "c": 19.782}, "sites": [["La", "9b", -0.0012, 0.6561, 0], ["La", "9b", 0.009, 0.354, 0.1717], ["Co", "3a", 0, 0, 0.5929], ["Rh", "3a", 0, 0, 0.244], ["Rh", "3a", 0, 0, 0.7507], ["Pd", "3a", 0, 0, 0.0902]], "relaxed_in": "r²SCAN", "starting_structure": "a calculated one from the Alexandria database"}, "values": {"plasma_frequency_eV": 2.22, "rms_fermi_velocity_1e5_m_per_s": 2.64, "resistivity_times_mean_free_path_1e-16_ohm_m2": 28.6, "lowest_plasma_frequency_eV": 2.14, "highest_plasma_frequency_eV": 2.38, "resistivity_times_mean_free_path_along_best_axis_1e-16_ohm_m2": 25.7, "resistivity_times_mean_free_path_along_worst_axis_1e-16_ohm_m2": 30.2}, "ground_state": {"method": "r²SCAN", "program": "dft", "energy_above_hull_meV_per_atom": 83, "magnetic_order": "none"}, "notes_on_the_results": {"notes": ["The plasma frequency is 2.14 eV in the ab plane and 2.38 along c, with a root mean square of 2.22. On their own k-mesh, these sums have 0.79 states per eV and atom at the Fermi level.", "The resistivity times λ is 30.2 × 10⁻¹⁶ Ω m² in the ab plane and 25.7 along c, with a harmonic mean of 28.6."]}, "run_times": {"this_property": ["r²SCAN single point with band energies, 7 runs (10 atoms, 196 k-points): from 18 s (bands at 56 k-points) to 75 s (bands at 980 k-points) on 16 vCPUs (AMD EPYC), summing to 6.1 min.", "BoltzTraP2, band interpolation and Boltzmann transport, 4 runs (10 atoms, 7 bands): from 4 s (56 irreducible k-points) to 5 s (980 irreducible k-points) on 4 vCPUs (AMD EPYC), summing to 18 s.", "Together these used 99 vCPU-minutes."]}}